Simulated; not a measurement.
{"formula": "KCl", "space_group": "Fm-3m", "property": "sound speeds, the Debye temperature, and rough estimates of the thermal conductivity", "method": {"name": "Christoffel's equation for sound, starting from the crystal as relaxed in LAK", "program": "VASP 6.6.1", "run_in": "LAK", "by_quantity": ["Debye temperature, longitudinal speed of sound, transverse speed of sound: LAK, from the elastic constants"], "in_general": "The elastic constants, from strained cells in the ground state's own method, give the speeds and the Debye temperature. Cahill's model gives the conductivity of a glass, and Slack's formula a rough one for the crystal, with no scattering calculated and the anharmonicity guessed from Poisson's ratio. In our test on 51 measured crystals, with r²SCAN's elastic constants, Slack's was typically off by a factor of 2.6, either way. The ground state's own program gives the stresses. Our own scripts fit the elastic constants to them, and apply the published formulas."}, "structure": {"cell": {"a": 6.223}, "sites": [["K", "4a", 0, 0, 0], ["Cl", "4b", 0.5, 0.5, 0.5]], "relaxed_in": "LAK", "starting_structure": "a measured one from the Crystallography Open Database"}, "values": {"longitudinal_sound_speed_of_a_polycrystal_in_km/s": 4.41, "shear_sound_speed_of_a_polycrystal_in_km/s": 2.42, "Debye_mean_of_the_sound_speeds_in_km/s": 2.57, "highest_sound_speed_in_any_direction_in_km/s": 5.32, "lowest_sound_speed_in_any_direction_in_km/s": 1.82, "acoustic_impedance_of_a_polycrystal_in_MRayl": 9.1, "Debye_temperature_from_the_elastic_constants_in_K": 246, "least_lattice_thermal_conductivity_at_300_K_by_Cahill's_model_in_W/(m_K)": 0.51, "lattice_thermal_conductivity_at_300_K_by_Slack's_formula_in_W/(m_K)": 4.1}, "notes_on_the_results": {"notes": ["Sound, from the elastic constants by VASP's LAK: in a polycrystal 4.41 km/s lengthwise and 2.42 in shear, from a bulk modulus of 23.9 GPa, a shear modulus of 12.0 GPa and a density of 2.06 g/cm³. Its acoustic impedance is 9.1 MRayl.", "The three waves' speeds in km/s are 5.32, 1.82 and 1.82 along a. Over all directions they range from 1.82 to 5.32.", "Debye temperature: 246 K, from a mean speed of 2.57 km/s, which is over the single crystal's directions and weights the slowest waves most.", "Cahill's model gives 0.51 W/(m K) at 300 K for the conductivity that its lattice would have as a glass, which is roughly the least that it could have.", "Slack's formula gives 4.1 W/(m K) at 300 K, for 2 atoms in the primitive cell and a Grüneisen parameter of 1.68, which is only guessed from Poisson's ratio, 0.28. No scattering of phonons was calculated."]}, "run_times": {"this_calculation": ["The learned potential PET-OMat, finite-difference Hessian to precondition DFT's relaxation, 2 runs (2 atoms): 1 s each on 4 vCPUs (AMD EPYC).", "VASP, LAK relaxation in a fixed cell for the elastic constants, 2 runs (2 atoms, 7×7×7 k-mesh, 1 step): 30 to 31 s each on 4 vCPUs (AMD EPYC).", "Together these used 4.2 vCPU-minutes."]}}